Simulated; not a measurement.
{"formula": "BaYFe4O7", "space_group": "C2", "property": "piezoelectric response", "method": {"name": "r²SCAN+U (U = 2.5 eV on Fe), from the Berry phases and stresses of strained cells, the Born charges and the vibrations at Γ, at 0 K", "program": "dft", "known_error": "In our tests of r²SCAN on three crystals like wurtzite, d₃₃ was 2 to 20% from the measured one, and a soft crystal's coefficients, or those whose electrons' and atoms' parts largely cancel, can be much further off; none of those tests was on a magnet."}, "notes": ["The remaining notes are on the crystal's structure and ground state.", "In our tests on oxides, the gap in r²SCAN with a U missed measured ones by 0.5 eV on average, and was about as often too wide as too narrow.", "r²SCAN+U can choose the wrong magnetic order, or give one to a crystal that really has none.", "With a U, an order of the d orbitals can distort a crystal far more than it really does."], "caution": "Some of these results are doubtful; see the notes after them.", "structure": {"cell": {"a": 8.54, "b": 9.407, "c": 6.028, "beta": 132.32}, "sites": [["Ba", "2a", 0, 0, 0], ["Y", "2b", 0, 0.2525, 0.5], ["Fe", "4c", 0.0235, 0.6464, 0.7466], ["Fe", "4c", 0.2449, 0.3888, 0.2599], ["O", "2a", 0, 0.5218, 0], ["O", "2b", 0, 0.0151, 0.5], ["O", "2b", 0, 0.4977, 0.5], ["O", "4c", 0.1965, 0.7781, 0.4074], ["O", "4c", 0.2011, 0.2292, 0.0033]], "relaxed_in": "r²SCAN+U (U = 2.5 eV on Fe)", "starting_structure": "a calculated one from the Materials Project"}, "values": {"largest_longitudinal_e_C_per_m2": null, "largest_longitudinal_d_pC_per_N": null, "largest_shear_d_pC_per_N": null, "size_of_hydrostatic_d_pC_per_N": null, "largest_longitudinal_g_mV_m_per_N": null, "largest_thickness_coupling_k2_percent": null, "largest_shear_thickness_coupling_k2_percent": null, "largest_clamped_film_e31f_C_per_m2": null, "largest_harvesting_figure_GPa": null, "e_C_per_m2": null, "d_pC_per_N": null}, "ground_state": {"method": "r²SCAN+U", "program": "dft", "energy_above_hull_meV_per_atom": 48, "magnetic_order": "antiferromagnetic"}, "notes_on_the_results": {"notes": ["No reliable coefficients were found. A vibration at Γ is imaginary, at 118i cm⁻¹, so in r²SCAN+U the crystal would distort, unless zero-point motion or heat holds it. The response to a strain is given only at a minimum. That vibration's kinetic energy is 66% Fe and 33% O. Moving the atoms along the vibration at 118i cm⁻¹ would lower the space group to P1.", "The remaining notes are on the crystal's structure and ground state.", "The crystal's relaxation began in space group I-4 with 13 atoms in the primitive cell, and didn't keep that symmetry.", "The lowest calculated mixture of competing phases rests on the fitted energy of Fe, with which that metal's compounds are usually off by 0.1 eV for each of its atoms, and seldom by over 0.3. Alloys and other metal-rich compounds of Fe are left out in r²SCAN+U, and one of them might lower the mixture."]}, "run_times": {"this_property": ["r²SCAN+U finite-difference Γ-point phonons with their ground state (26 atoms, 72 k-points, spin-polarised): 55 min on 16 vCPUs (AMD EPYC).", "r²SCAN+U single point with Berry-phase polarisation, 40 runs (26 atoms, 180 k-points, spin-polarised): 7.9 to 13 min each on 16 vCPUs (AMD EPYC), summing to 7.1 h.", "HSE06 single point (26 atoms, 30 k-points, spin-polarised): 27 min on 16 vCPUs (AMD EPYC).", "HSE06 DFPT permittivity and Born charges with their ground state (26 atoms, 30 k-points, further k-points of its own for the field's response, spin-polarised): 13 min on 32 vCPUs (AMD EPYC).", "Together these used 143 vCPU-hours."]}}